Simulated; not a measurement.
{"what": "The least recoil energy that knocks ZrF off a surface, as in sputtering and in the ion step of plasma atomic layer etching", "surface": "fluorinated monoclinic ZrO₂(-111), with 18.0 F per nm²", "kick": "It's given to the group ZrF, led by its Zr, with ligands that it shared with its neighbours, along the outward normal. All its atoms get the same velocity, whereas a real collision usually hits one. Of a recoil of the Zr alone, only 83% would be the motion of the group as a whole, so its threshold could be quite different.", "series": "Other records change the material, its ending, the modifier, its coverage, the kicked atoms or the angle.", "method": "Born–Oppenheimer molecular dynamics in plane-wave PAW DFT, with r²SCAN in VASP, a cutoff of 400 eV and no dipole correction. It has Γ alone, Gaussian smearing of 0.08 eV, whose free energy it follows, and the PAW files F, O and Zr_sv.", "search": "The kicked atoms are given one common velocity, and the rest start still, at 0 K. Velocity Verlet moves them on VASP's forces, with no thermostat and a time step that keeps each move under about 0.1 Å. As bonds stretch, the electrons are solved again from spin-polarised starts, and a lower state is taken. A trial near the threshold then goes back to about where that state became the lower. The energy that it still gains is added to the outward motion of the kicked atoms and their ligands. A trial ends once the leading atom has turned back, or has come clear, with whatever it carries, by 2.5 Å more than the covalent radii's sum and at least 4 Å, or by 0.8 Å less once it's over the whole slab and pulled by under 0.2 eV/Å. One that does neither in 1.6 ps or 700 steps, or that nears the slab's next image, counts as not leaving. One that is clear counts as leaving if it has energy to spare. That is its kinetic energy along the normal, less the binding that remains and the numerical drift of the total energy, of which a hot molecule, or one with atoms that weren't kicked, is charged only its rise's share. The binding comes from the slab and the fragment calculated apart, each neutral and as it stands. Kicks are tried until one that takes it off and one that doesn't lie within 6%. That assumes that a stronger kick never does less, which can fail where the atom runs into others or can take them with it. Where that seemed likely, a weaker kick was tried too.", "limits": "This is one site and one direction, and counts only the first flight. What leaves is taken to be neutral, and the electrons stay in their lowest state that was found. Their total spin is free to change, which a real flight may be too quick for, and would then cost more. There are no vibrations, which would spread the threshold, and no spin–orbit coupling, which would lower it for a heavy open-shell atom. It isn't the ion energy at which sputtering begins, since an ion passes on only part of its energy, and that has to be turned outwards.", "check_against_measurements": "Three thresholds in r²SCAN were checked against electron-beam damage. A threshold's largest part is the energy to free an atom, which was checked by 24 elements' cohesive energies, without zero-point or spin–orbit terms. In r²SCAN those are a mean of 0.36 eV (6%) off, and the differences between elements 0.51 eV (25%), of which 94% have the right sign. The three thresholds meet the marks that were set beforehand, and those differences miss theirs, of 20%. Neither check has a surface of this sort, so it's unchecked.", "slab": "Zr₃₆F₄₈O₄₈, over 133 Å². The slab was cut from the bulk crystal, with 3 trilayers, of which the lowest is held. Some of the top layer's O were each exchanged for two F, at places that were sought with the learned potential PET-MAD and ranked in r²SCAN+rVV10. That layer is an oxyfluoride, with about a quarter of the F below the surface. Its back has the same ending, which is held too. A search found a rearranged form of the unmodified surface that r²SCAN+rVV10 puts 1.83 eV a cell lower, which wasn't used. Its lattice is r²SCAN+rVV10's, from our DFT code. Its free atoms were relaxed in r²SCAN in VASP, to a largest force of 0.03 eV/Å.", "threshold_in_r²SCAN": {"eV": 24.2, "between_eV": [23.53, 24.82], "found": "as the middle of those two kicks, to within 2.7%", "the_Zr_leaves_just_above_it_as": "ZrF₂O"}, "the_kicked_atoms": {"about": "In r²SCAN, before the kick. Bonds are judged by distance, up to 1.25 times the covalent radii's sum, but none is counted between a compound's cations, and only one for an H on a non-metal. Bader's charges scatter by about 0.1 e between like atoms.", "kicked_mass_Da": 110.2, "depth_of_the_Zr_under_the_highest_atom_Å": 2.78, "bonds_to_the_rest_Å": {"Zr–O": [2.07, 2.09, 2.13, 2.14], "Zr–F": [2.18, 2.21, 2.83], "F–Zr": [2.22]}, "bonds_within_the_group_Å": {"Zr–F": [2.03]}, "in_the_way": "Going straight, a kicked Zr would pass 1.80 Å from F 114. They're 2.21 Å apart at rest, and their covalent radii sum to 2.32. So it probably has to squeeze past, and the threshold may not be a measure of its bonds alone.", "Bader_charges_e": {"the_kicked_Zr": 2.7, "the_whole_group": 1.98, "mean_of_the_atoms_that_hold_it": {"F": -0.76, "O": -1.33, "Zr": 2.77}}, "the_slab's_gap_on_these_k_points_eV": 4.7}, "frozen_removal_energy": {"about": "The energy to take the kicked atoms far away with every atom frozen, theirs and the slab's, as single points on the r²SCAN structure. The slab and the free atoms are each neutral, and each the lowest that a few starting spins led to. The other methods start from r²SCAN's electronic states, and only rVV10 has long-range dispersion. Nothing relaxes, so it's more than a desorption energy.", "eV": {"r²SCAN": 18.94, "r²SCAN+rVV10": 19.42, "PBEsol": 19.23, "RPBE": 16.62, "HSE06": 18.91}, "the_methods": "agree that it costs energy", "spread_eV": 2.8, "spread_%_of_r²SCAN's": 14.8, "moments_in_r²SCAN_μB": {"free ZrF": 3, "the slab that is left": 3.0}}, "trials_in_r²SCAN": [{"kick_eV": 20.0, "outcome": "ZrF₂O comes clear, but would fall back", "after_fs": 426, "steps_calculated": 180, "highest_rise_of_the_group's_centre_Å": 7.41, "binding_that_remains_eV": 0.15, "spare_eV": -0.36, "drift_of_the_total_energy_%_of_the_kick": 6.2}, {"kick_eV": 21.1, "outcome": "the Zr turned back", "after_fs": 684, "steps_calculated": 279, "highest_rise_of_the_group's_centre_Å": 7.85, "drift_of_the_total_energy_%_of_the_kick": 6.5}, {"kick_eV": 23.53, "outcome": "the Zr turned back", "after_fs": 501, "steps_calculated": 220, "highest_rise_of_the_group's_centre_Å": 7.81, "drift_of_the_total_energy_%_of_the_kick": 5.3}, {"kick_eV": 24.82, "outcome": "ZrF₂O leaves", "after_fs": 350, "steps_calculated": 176, "highest_rise_of_the_group's_centre_Å": 8.07, "binding_that_remains_eV": -0.1, "spare_eV": 0.67, "drift_of_the_total_energy_%_of_the_kick": 4.5}, {"kick_eV": 26.81, "outcome": "Zr₂F₆O leaves", "after_fs": 376, "steps_calculated": 205, "highest_rise_of_the_group's_centre_Å": 9.51, "binding_that_remains_eV": 0.07, "spare_eV": 3.83, "drift_of_the_total_energy_%_of_the_kick": 3.1}], "the_slowest_flight_that_left": {"about": "In r²SCAN, after the kick of 24.82 eV. The rise, the kinetic energy and the pull are along the normal, for the centre of mass of the kicked atoms with any ligands that hung on them, less any that have broken away. Their moment is that within the PAW spheres, which hold only part of it.", "columns": ["fs", "rise_Å", "kinetic_energy_eV", "the_cell's_potential_energy_eV", "pull_back_eV_per_Å", "moment_μB"], "rows": [[8.22, 0.53, 22.64, 2.07, 6.73, 0.0], [16.99, 1.06, 18.95, 4.46, 6.48, 0.0], [26.44, 1.58, 16.04, 5.7, 4.86, 0.0], [34.79, 2.01, 14.13, 6.83, 4.1, 0.0], [45.0, 2.5, 12.19, 7.29, 3.99, 0.0], [56.88, 3.02, 9.71, 7.59, 5.79, 0.0], [70.84, 3.55, 6.68, 9.89, 3.94, 0.0], [84.95, 4.01, 5.44, 10.51, 5.06, 0.0], [104.8, 4.51, 2.31, 13.31, 4.41, 0.0], [132.04, 5.02, 2.19, 13.6, -0.81, 0.0], [159.35, 5.56, 2.45, 13.77, -2.39, 0.0], [178.59, 6.02, 3.93, 12.95, 0.48, 0.0], [199.75, 6.51, 2.02, 13.93, 4.03, 0.0], [228.97, 7.04, 1.26, 15.52, 7.06, 0.0], [291.15, 7.51, 0.32, 16.75, -6.02, 0.0], [344.21, 8.02, 0.5, 15.07, 1.86, 0.0]], "as_ZrF₂O_comes_clear": {"angle_from_the_normal_deg": 36, "kinetic_energy_of_its_sideways_motion_eV": 0.6, "kinetic_energy_of_its_rotation_and_vibration_eV": 1.66, "kinetic_energy_of_the_slab_eV": 6.52, "largest_move_of_an_atom_of_the_slab_Å": 5.32}}, "tests_of_the_method": {"The frozen removal energy in r²SCAN on a shifted 2×2 mesh": {"eV": 18.94, "difference_eV": 0.0, "difference_%": 0.0}}, "structure": {"about": "In Å, with atoms counted from 0.", "cell": [[11.97, 0.0, 0.0], [-4.981, 11.115, 0.0], [0.0, 0.0, 24.9]], "symbols": ["F", "F", "F", "F", "F", "F", "F", "F", "F", "F", "F", "F", "F", "F", "F", "F", "F", "F", "Zr", "Zr", "Zr", "O", "O", "O", "Zr", "Zr", "Zr", "Zr", "Zr", "Zr", "F", "F", "F", "Zr", "Zr", "Zr", "F", "F", "F", "O", "O", "O", "O", "O", "O", "O", "O", "O", "O", "O", "O", "O", "O", "O", "O", "O", "O", "Zr", "Zr", "Zr", "O", "O", "O", "Zr", "Zr", "Zr", "Zr", "Zr", "Zr", "O", "O", "O", "Zr", "Zr", "Zr", "O", "O", "O", "O", "O", "O", "O", "O", "O", "O", "O", "O", "O", "O", "O", "O", "O", "O", "F", "F", "F", "Zr", "Zr", "Zr", "F", "F", "F", "Zr", "Zr", "Zr", "Zr", "Zr", "Zr", "O", "O", "O", "Zr", "Zr", "Zr", "F", "F", "F", "F", "F", "F", "F", "F", "F", "F", "F", "F", "F", "F", "F", "F", "F", "F"], "positions": [[-1.879, 9.416, 2.0], [3.769, 5.708, 2.004], [9.416, 1.998, 2.005], [0.907, 5.067, 2.582], [7.224, 8.771, 2.582], [6.556, 1.361, 2.582], [2.499, 2.95, 2.812], [8.82, 6.657, 2.812], [3.168, 10.36, 2.813], [-0.054, 2.424, 2.918], [0.618, 9.832, 2.919], [6.268, 6.127, 2.92], [7.983, 3.722, 3.116], [1.662, 0.015, 3.116], [2.332, 7.427, 3.116], [5.018, 4.027, 3.456], [-0.633, 7.733, 3.457], [10.669, 0.321, 3.457], [-1.568, 9.925, 3.79], [9.733, 2.516, 3.792], [4.082, 6.22, 3.792], [-1.375, 4.358, 3.854], [4.276, 0.652, 3.855], [4.945, 8.062, 3.856], [0.73, 3.923, 4.081], [7.05, 7.628, 4.082], [6.382, 0.217, 4.083], [3.832, 2.529, 4.253], [-1.818, 6.235, 4.253], [4.502, 9.94, 4.254], [2.77, 4.612, 4.528], [-2.88, 8.319, 4.529], [8.421, 0.907, 4.529], [1.165, 7.793, 4.724], [6.815, 4.087, 4.724], [0.496, 0.382, 4.725], [1.828, 2.098, 4.913], [8.149, 5.802, 4.914], [2.499, 9.507, 4.915], [0.273, 5.912, 4.964], [5.924, 2.207, 4.965], [6.593, 9.616, 4.966], [-0.662, 2.122, 5.224], [0.008, 9.532, 5.225], [5.658, 5.827, 5.225], [8.57, 3.279, 5.473], [2.92, 6.984, 5.473], [-2.73, 10.69, 5.473], [4.519, 10.374, 6.207], [-1.801, 6.669, 6.206], [3.85, 2.964, 6.206], [1.004, 3.945, 6.524], [7.324, 7.65, 6.524], [6.655, 0.24, 6.524], [0.896, 7.701, 6.846], [6.547, 3.996, 6.846], [0.227, 0.291, 6.847], [5.557, 2.023, 7.133], [6.227, 9.432, 7.133], [-0.093, 5.728, 7.133], [4.92, 7.872, 7.328], [4.251, 0.462, 7.329], [-1.4, 4.168, 7.329], [0.384, 9.773, 7.35], [6.034, 6.068, 7.351], [-0.286, 2.363, 7.35], [8.606, 3.54, 7.556], [-2.695, 10.95, 7.556], [2.955, 7.245, 7.556], [-1.582, 9.147, 7.569], [9.718, 1.737, 7.569], [4.068, 5.441, 7.569], [8.419, 0.177, 7.763], [2.768, 3.882, 7.762], [-2.882, 7.587, 7.763], [2.446, 9.319, 8.055], [1.777, 1.909, 8.055], [8.097, 5.614, 8.056], [-3.982, 9.368, 8.378], [7.319, 1.958, 8.378], [1.668, 5.663, 8.378], [5.148, 10.347, 8.698], [4.479, 2.937, 8.697], [-1.171, 6.642, 8.697], [0.408, 10.025, 9.425], [-0.262, 2.615, 9.424], [6.058, 6.32, 9.425], [8.979, 3.786, 9.684], [2.659, 0.082, 9.684], [3.328, 7.491, 9.684], [3.072, 11.108, 9.926], [-3.247, 7.403, 9.927], [2.403, 3.698, 9.926], [0.18, 0.096, 9.996], [6.499, 3.802, 9.995], [0.849, 7.506, 9.995], [2.176, 9.232, 10.165], [7.826, 5.527, 10.166], [1.506, 1.822, 10.165], [6.226, 8.677, 10.385], [5.556, 1.267, 10.384], [-0.094, 4.973, 10.384], [5.165, 10.779, 10.645], [4.495, 3.368, 10.644], [-1.155, 7.074, 10.645], [-3.704, 9.382, 10.835], [7.596, 1.972, 10.834], [1.946, 5.677, 10.833], [9.704, 1.542, 11.049], [-1.597, 8.952, 11.049], [4.053, 5.247, 11.049], [-1.418, 3.389, 11.143], [4.901, 7.094, 11.144], [-0.749, 10.799, 11.144], [3.975, 9.285, 11.451], [3.305, 1.876, 11.451], [-2.345, 5.581, 11.451], [0.336, 2.183, 11.783], [1.005, 9.593, 11.784], [6.655, 5.888, 11.784], [8.402, 3.463, 12.008], [-2.899, 10.873, 12.009], [2.751, 7.168, 12.008], [6.517, 10.335, 12.082], [5.847, 2.925, 12.082], [0.198, 6.63, 12.082], [8.123, 8.218, 12.334], [7.452, 0.808, 12.333], [1.802, 4.513, 12.332], [5.228, 7.605, 12.941], [-1.091, 3.901, 12.94], [4.559, 0.197, 12.94]], "held_atoms": [0, 1, 2, 3, 4, 5, 6, 7, 8, 9, 10, 11, 12, 13, 14, 15, 16, 17, 18, 19, 20, 21, 22, 23, 24, 25, 26, 27, 28, 29, 30, 31, 32, 33, 34, 35, 36, 37, 38, 39, 40, 41, 42, 43, 44, 45, 46, 47], "kicked_atoms": [96, 118], "direction_of_the_kick": [0, 0, 1], "moves_of_over_0.2_Å_by_the_end_of_the_trial_at_24.82_eV": {"O 51": [-0.02, -0.14, 0.25], "O 53": [-0.11, 0.05, -0.2], "Zr 67": [0.03, -0.1, 0.19], "O 69": [0.23, -0.08, 0.29], "Zr 74": [0.08, -0.07, 0.2], "O 75": [-0.12, 0.1, -0.17], "O 76": [0.18, -0.15, 0.1], "O 77": [0.05, 0.05, 0.25], "O 80": [-0.17, -0.05, 0.14], "O 81": [-0.17, -0.16, 0.13], "O 82": [0.37, 0.09, 0.21], "O 83": [-0.03, -0.21, 0.2], "O 84": [-0.13, -0.81, 8.47], "O 85": [0.16, 0.2, 0.14], "O 86": [-0.05, -0.42, 0.09], "O 87": [-0.27, -0.16, 0.42], "O 88": [-0.34, -0.24, 0.31], "O 89": [0.0, -0.45, 0.06], "O 90": [0.1, 0.2, -0.08], "O 91": [0.14, 0.43, 0.25], "O 92": [0.11, -0.05, 0.16], "F 93": [-0.23, -0.01, 0.2], "F 94": [0.0, -0.1, 1.45], "F 95": [-0.15, 0.12, 0.37], "Zr 96": [-1.31, 1.82, 8.35], "F 99": [0.1, -0.2, 0.18], "F 100": [-1.35, -2.55, 4.47], "F 101": [0.22, 0.04, 0.59], "Zr 102": [-0.3, -0.15, 0.22], "Zr 103": [0.07, -0.27, 0.18], "Zr 104": [0.11, 0.36, 0.42], "Zr 105": [0.0, 0.22, 0.42], "Zr 106": [0.24, -0.15, 0.37], "Zr 107": [0.2, 0.05, -0.3], "O 108": [0.29, 0.06, -0.13], "O 109": [-0.01, 0.35, 0.87], "O 110": [0.05, -0.26, 0.19], "Zr 111": [0.15, 0.0, 0.2], "Zr 113": [-0.52, 0.0, 2.06], "F 114": [-0.13, -0.47, -0.15], "F 115": [-0.03, -0.26, 0.12], "F 117": [0.23, 0.24, 0.2], "F 118": [-0.69, 3.39, 6.76], "F 119": [0.09, 0.39, 0.04], "F 120": [0.37, -0.35, 0.49], "F 121": [-0.33, 0.11, 0.99], "F 122": [-0.43, 3.52, 7.71], "F 124": [-0.13, -1.59, -0.75], "F 125": [-0.67, 0.3, 0.72], "F 126": [0.26, 0.11, 0.31], "F 127": [0.94, -0.47, 0.0], "F 128": [0.74, 2.16, -0.15], "F 129": [-0.32, -0.21, 0.24], "F 130": [0.09, -0.1, 0.22], "F 131": [-1.09, 1.15, 1.2]}}, "run_times": ["r²SCAN relaxation in VASP (132 atoms): 714 s on 32 vCPUs (Intel Xeon).", "single point in VASP (r²SCAN), 7 runs (123 to 132 atoms): 193 to 3,749 s each on 32 vCPUs (AMD EPYC, Intel Xeon).", "single points of a free atom or molecule in VASP, in several spin states (r²SCAN), 4 runs (2 to 9 atoms): 167 to 435 s each on 16 vCPUs (AMD EPYC, Intel Xeon).", "a leg of a r²SCAN trajectory in VASP, 31 runs (132 atoms): 1,789 to 5,448 s each on 32 vCPUs (AMD EPYC, Intel Xeon).", "single points in VASP (r²SCAN, r²SCAN+rVV10, PBEsol, RPBE), 2 runs (130 to 132 atoms): 331 to 891 s each on 32 vCPUs (Intel Xeon).", "single points of a free atom or molecule in VASP, in several spin states (r²SCAN, r²SCAN+rVV10, PBEsol, RPBE) (2 atoms): 492 s on 16 vCPUs (Intel Xeon).", "r²SCAN single point in VASP, with Bader's charges by critic2 (132 atoms): 221 s on 32 vCPUs (Intel Xeon).", "single points in VASP (r²SCAN, HSE06), 2 runs (130 to 132 atoms): 1,382 to 3,549 s each on 32 vCPUs (AMD EPYC, Intel Xeon).", "single points of a free atom or molecule in VASP, in several spin states (r²SCAN, HSE06) (2 atoms): 527 s on 16 vCPUs (AMD EPYC)."]}